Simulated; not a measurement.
{"formula": "Ca3Al2O6", "space_group": "I4/mmm", "property": "effective masses", "method": {"name": "r²SCAN without spin–orbit coupling or phonons, as the bare bands' conductivity masses, averaged over each edge's carriers at 300 K", "program": "The DFT code and BoltzTraP2 26.3.1", "known_error": "In our tests against HSE06 with spin–orbit coupling, r²SCAN's mean masses were 8% off for the electrons of 12 semiconductors and 13% off for the holes of nine, which were mostly too light."}, "notes": ["A carrier's mass is the harmonic mean over directions.", "The distance to the next band is the least at one k-point, among the states within 0.1 eV of the edge.", "Values are capped at 50 mₑ. A heavier mass is only rough, and the interpolation's noise can make it far too light.", "Coordinates of k are in the reciprocal axes of the conventional cell.", "The remaining notes are on the crystal's structure and ground state.", "The gap in r²SCAN is typically 20 to 30% too narrow, by our tests."], "structure": {"cell": {"a": 3.655, "c": 18.892}, "sites": [["Ca", "2a", 0, 0, 0], ["Ca", "4e", 0, 0, 0.1829], ["Al", "4e", 0, 0, 0.3975], ["O", "4e", 0, 0, 0.3031], ["O", "8g", 0, 0.5, 0.0832]], "relaxed_in": "r²SCAN", "starting_structure": "a calculated one from the Open Quantum Materials Database"}, "values": {"electron_mass_mₑ": 0.76, "electron_masses_by_direction_mₑ": {"in the ab plane": 0.62, "along c": 1.4}, "electron_density_of_states_mass_mₑ": 0.8, "effective_density_of_conduction_states_at_300_K_per_cm3": 1.8e+19, "conduction_bottom_at": "Γ", "distance_to_the_next_conduction_band_eV": 1.03, "hole_mass_mₑ": 1.1, "hole_masses_by_direction_mₑ": {"in the ab plane": 0.72, "along c": "over 50"}, "hole_density_of_states_mass_mₑ": 2.2, "effective_density_of_valence_states_at_300_K_per_cm3": 8e+19, "valence_top_at": "zone-boundary point k = (0.5, 0.5, 0)", "distance_to_the_next_valence_band_eV": 0.16}, "ground_state": {"method": "r²SCAN", "program": "dft", "energy_above_hull_meV_per_atom": 41, "magnetic_order": "none"}, "notes_on_the_results": {"notes": ["Holes, whose edge lies at the zone-boundary point k = (0.5, 0.5, 0): 0.72 mₑ in the ab plane and 22000 along c, with a harmonic mean of 1.07. Their density-of-states mass, with all bands and valleys, is 2.17 mₑ. At the edge's own wavevector, the next band lies 0.20 eV lower. Among the states within 0.1 eV of the edge, that vertical distance falls to about 0.16 eV."]}, "run_times": {"this_property": ["r²SCAN single point with band energies, 4 runs (11 atoms, 100 k-points): from 4 s (bands at 60 k-points) to 7 s (bands at 134 k-points) on 4 vCPUs (AMD EPYC), summing to 22 s.", "r²SCAN single point with band energies, 2 runs (11 atoms, 100 k-points, bands at 320 k-points): 6 to 7 s each on 16 vCPUs.", "BoltzTraP2, band interpolation and Boltzmann transport (11 atoms, 3 bands, 274 irreducible k-points): 4 s on 4 vCPUs (AMD EPYC).", "Together these used 5.2 vCPU-minutes."]}}